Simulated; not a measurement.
{"formula": "Mg3ZnO4", "space_group": "P-43m", "property": "lattice thermal conductivity", "of": {"temperature_K": 300}, "method": {"name": "the phonons' Boltzmann equation with three-phonon, four-phonon and isotope scattering, and wave-like tunnelling between branches, on forces from r²SCAN", "program": "The DFT code, phono3py 4.13 and FourPhonon 1.3, with our own scripts for the force constants", "known_error": "In our test of r²SCAN near 300 K on 44 crystals that are bonded in three dimensions, it lay typically 13% above single crystals' measured values and 50% above polycrystals', and one in ten was off by a factor of 2."}, "notes": ["Mg and Zn are ordered here on sites with like surroundings, over which a real sample may mix them at random. The conductivity is the ordered model's. Scattering by disorder is left out, so the disordered alloy's may be several times lower, above all where it mixes unlike masses.", "The conductivity is a mean over directions, for the perfect lattice as it is at 0 K, whether or not that survives to this temperature.", "The force constants were fitted to the forces in 78 randomly displaced supercells, with Born charges found by perturbation theory with r²SCAN.", "The strongest bonds set the cubic forces' share, which says little of a loosely held atom.", "The carriers' medians are weighted by the heat that each mode carries, and that of the free path needn't be the product of the other two. These medians follow whichever modes still carry the heat, so more scattering can raise them.", "Branches are counted from the lowest at each wavevector.", "The phonons' mesh has 1,331 wavevectors, and a listed mode's share of the heat is that of all its equivalent wavevectors together. The modes nearest Γ also stand for the longer waves that the mesh misses, so their shares, and those of the lowest frequencies, depend on the mesh.", "Tunnelling between branches is in the conductivity, and is left out of the shares of the heat and of the medians.", "The grains' walls are taken to scatter every phonon.", "Wavevectors q are in the reciprocal axes of the conventional cell.", "The remaining notes are on the crystal's structure and ground state.", "The gap in r²SCAN is typically 20 to 30% too narrow, by our tests."], "caution": "The crystal's structure or ground state is in some doubt; see the notes after the results.", "values": {"conductivity_W_per_m_K": 41, "isotopically_pure_conductivity_W_per_m_K": 44, "conductivity_in_100_nm_grains_W_per_m_K": 23, "frequency_below_which_heat_is_carried_in_100_nm_grains_cm-1": {"50%": 160, "90%": 304}, "percent_of_heat_by_the_lowest_three_branches_in_100_nm_grains": 49, "lattice_thermal_diffusivity_mm2_per_s": 16, "isochoric_heat_capacity_MJ_per_m3_K": 2.6, "heat_carriers": {"median_free_path_nm": 68, "median_speed_km_per_s": 4.4, "median_lifetime_ps": 17, "percent_of_heat_capacity_that_carries_half_the_heat": 2.7}, "frequency_below_which_heat_is_carried_cm-1": {"50%": 105, "90%": 264}, "percent_of_heat_by_frequency_cm-1": {"0 to 50": 17, "50 to 100": 30, "100 to 150": 18, "150 to 200": 10, "200 to 250": 12, "250 to 300": 6, "300 to 350": 3, "over 350": 4}, "percent_of_heat_by_branch": {"1": 26, "2": 23, "3": 17, "4": 2, "5": 4, "6": 7, "7 to 24": 21}, "modes_that_carry_the_most_heat": [{"branch": 3, "at": "q = (1/11, 1/11, 0)", "equivalent_wavevectors": 12, "frequency_cm-1": 72, "speed_km_per_s": 7.3, "lifetime_ps": 55, "percent_of_heat": 4.6}, {"branch": 2, "at": "q = (1/11, 0, 0)", "equivalent_wavevectors": 6, "frequency_cm-1": 32, "speed_km_per_s": 4.7, "lifetime_ps": 220, "percent_of_heat": 4.3}, {"branch": 1, "at": "q = (1/11, 0, 0)", "equivalent_wavevectors": 6, "frequency_cm-1": 32, "speed_km_per_s": 4.7, "lifetime_ps": 220, "percent_of_heat": 4.3}, {"branch": 3, "at": "q = (1/11, 0, 0)", "equivalent_wavevectors": 6, "frequency_cm-1": 44, "speed_km_per_s": 6.6, "lifetime_ps": 100, "percent_of_heat": 4.0}, {"branch": 1, "at": "q = (2/11, 1/11, 0)", "equivalent_wavevectors": 24, "frequency_cm-1": 48, "speed_km_per_s": 5.1, "lifetime_ps": 40, "percent_of_heat": 2.6}, {"branch": 3, "at": "q = (2/11, 1/11, 0)", "equivalent_wavevectors": 24, "frequency_cm-1": 107, "speed_km_per_s": 6.4, "lifetime_ps": 25, "percent_of_heat": 2.5}, {"branch": 2, "at": "q = (1/11, 1/11, 0)", "equivalent_wavevectors": 12, "frequency_cm-1": 50, "speed_km_per_s": 5.1, "lifetime_ps": 61, "percent_of_heat": 2.5}, {"branch": 2, "at": "q = (3/11, 2/11, 1/11)", "equivalent_wavevectors": 48, "frequency_cm-1": 103, "speed_km_per_s": 4.7, "lifetime_ps": 19, "percent_of_heat": 1.8}], "heat_capacity_weighted_anharmonic_linewidth_percent_of_frequency": 0.59, "cubic_forces_at_classical_thermal_displacements_percent_of_harmonic": 18, "four_phonon_percent_of_heat_carrying_phonons_scattering": 4, "tunnelling_percent_of_conductivity": 2}, "structure": {"cell": {"a": 4.557}, "sites": [["Mg", "3c", 0, 0.5, 0.5], ["Zn", "1a", 0, 0, 0], ["O", "4e", 0.2518, 0.2518, 0.2518]], "relaxed_in": "r²SCAN", "starting_structure": "a calculated one from the Alexandria database"}, "ground_state": {"method": "r²SCAN", "program": "dft", "energy_above_hull_meV_per_atom": 107, "magnetic_order": "none"}, "notes_on_the_results": {"notes": ["The conductivity would be 5% higher without four-phonon scattering, and 5% lower in the relaxation-time approximation.", "Our own correction for the longest sound waves, which phono3py's mesh samples poorly, gives 9% of the conductivity.", "By the fitted force constants, the lowest optical mode at Γ is 186 cm⁻¹, with 53% of its kinetic energy on Zn, 28% on Mg and 18% on O; and the lowest mode of the waves that double the cell, at R, is 113 cm⁻¹, with 75% of its kinetic energy on Zn and 16% on O.", "A separate calculation of its harmonic spectrum, by frozen waves, found no imaginary mode at its own wavevectors.", "The remaining notes are on the crystal's structure and ground state.", "Another structure of this formula, one from the Materials Project in space group Pm-3m, lies 85 meV per atom below the crystal."]}, "run_times": {"this_property": ["Drawing of randomly displaced supercells: 1 s on 4 vCPUs (AMD EPYC).", "r²SCAN single point, 80 runs: from 7 s (32 atoms, 6 k-points) to 25 s (40 atoms, 12 k-points) on 4 vCPUs (AMD EPYC), summing to 19 min.", "r²SCAN single point, 2 runs (40 atoms, 16 k-points): 10 to 11 s each on 16 vCPUs (AMD EPYC).", "r²SCAN DFPT permittivity and Born charges with their ground state (8 atoms, 5×5×5 k-mesh, further k-points of its own for the field's response): 13 s on 4 vCPUs (AMD EPYC).", "phono3py and FourPhonon, phonon Boltzmann transport with three-phonon scattering and randomly sampled four-phonon processes, after a fit of force constants to given forces (8 atoms, 1,331 three-phonon q-points): 62 s on 16 vCPUs (AMD EPYC).", "Together these used 99 vCPU-minutes."]}}